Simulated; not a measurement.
{"formula": "In2TiTa2Se6", "space_group": "C2/m", "property": "Bader charges", "method": {"name": "r²SCAN+rVV10, with Bader's analysis of the density", "program": "our DFT code", "known_error": "In our tests on over 100 crystals, our DFT code's and VASP's mean charges of an element differed by 0.01 e in the median, and by about 0.3 e at most, in perchlorates, where our DFT code's match a calculation with all the electrons."}, "notes": ["A Bader charge is not an oxidation state: in a salt it's usually smaller, and in an alloy it also counts how the atoms share the space.", "Our own script averages the atoms' charges, and gives any maximum of the density on a bond between two like atoms of a non-metal or metalloid to those atoms.", "Electrons between the atoms, as in an electride, count as an atom's unless the density has a maximum there.", "The values leave out spin–orbit coupling."], "structure": {"cell": {"a": 6.124, "b": 10.742, "c": 8.592, "beta": 104.16}, "sites": [["In", "4g", 0, 0.2741, 0], ["Ti", "2c", 0, 0, 0.5], ["Ta", "4h", 0, 0.3663, 0.5], ["Se", "4i", 0.3873, 0, 0.7139], ["Se", "8j", 0.1034, 0.1706, 0.3241]], "relaxed_in": "r²SCAN+rVV10", "starting_structure": "a calculated one from the Alexandria database"}, "values": {"mean_charges_e": {"In": 0.51, "Ti": 1.62, "Ta": 1.57, "Se": -0.96}, "mean_basin_volumes_Å3": {"In": 30.5, "Ti": 9.8, "Ta": 14.1, "Se": 28.4}}, "ground_state": {"method": "r²SCAN+rVV10", "program": "our DFT code", "energy_above_hull_meV_per_atom": 115, "magnetic_order": "none"}, "run_times": {"this_property": ["Our DFT code, r²SCAN+rVV10 single point with Bader charges (11 atoms, 384 k-points): 32 s on 16 vCPUs (Intel Xeon)."]}}